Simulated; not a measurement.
{"formula": "Cs2SbH", "space_group": "Pnma", "property": "relaxed structure and formation energy", "method": {"name": "r²SCAN+rVV10", "program": "dft"}, "notes": ["A learned potential took the relaxation's first steps, and DFT finished it. No distortion of lower symmetry was looked for, except any that an order of spins or orbitals brings, so the crystal may be unstable against one.", "The values with spin–orbit coupling rest on a further run, with no atom moved. All the others leave it out.", "The hull is built from a list of measured and predicted phases of these elements, in the same method. Most of those were relaxed by a learned potential and then loosely by DFT, which in a few left the potential's cell as it was.", "The formation energy leaves out zero-point energy, which matters with so much hydrogen.", "The formation energy is relative to bcc Cs, rhombohedral Sb and H₂ molecules.", "Our list of phases has no other structure of this formula, so none was compared.", "The gap in r²SCAN+rVV10 is typically 20 to 30% too narrow, by our tests."], "structure": {"cell": {"a": 12.713, "b": 9.281, "c": 6.338}, "sites": [["Cs", "8d", 0.1281, 0.0007, 0.2259], ["Sb", "4c", 0.3777, 0.25, 0.2277], ["H", "4c", 0.2807, 0.25, 0.4217]], "relaxed_in": "r²SCAN+rVV10", "before_relaxation": {"source": "a guess, made by putting other elements into another crystal's structure, and relaxing or resizing it with learned potentials", "space_group": "Pnma", "cell": {"a": 12.804, "b": 9.275, "c": 6.419}, "sites": [["Cs", "8d", 0.1283, 0.0004, 0.2314], ["Sb", "4c", 0.3771, 0.25, 0.2307], ["H", "4c", 0.2785, 0.25, 0.417]]}}, "values": {"formation_energy_eV_per_atom": -0.461, "energy_above_hull_meV_per_atom": 4, "cohesive_energy_eV_per_atom": 2.13, "band_gap_eV": 1.26, "gap_is_direct": false, "least_direct_gap_eV": 1.35, "density_g_per_cm3": 3.45, "volume_Å3_per_atom": 46.74, "magnetic_order": "none", "formation_energy_with_spin_orbit_eV_per_atom": -0.462, "band_gap_with_spin_orbit_eV": 1.22, "least_direct_gap_with_spin_orbit_eV": 1.31, "dimensions_of_bonding": 3, "is_polar": false, "nearest_neighbours_Å": {"Sb–H": 1.74, "Cs–H": 3.24}, "neighbours": {"Cs": "2 H at 3.24 and 3.26 Å (122° apart) and 4 Sb at 3.92 to 3.95 Å", "Sb": "1 H at 1.74 Å and 8 Cs at 3.92 to 3.95 Å", "H": "1 Sb at 1.74 Å and 4 Cs (2 at 3.24 and 2 at 3.26 Å) [HSbCs₄ square pyramid]"}, "lowest_mixture_of_other_formulas": [{"formula": "Cs5Sb4", "space_group": "C2/m", "share_of_atoms": 0.562, "formation_energy_eV_per_atom": -0.626, "structure_is_by_analogy": true}, {"formula": "CsH", "space_group": "Pm-3m", "share_of_atoms": 0.375, "formation_energy_eV_per_atom": -0.3, "structure_is_from": "the Materials Project"}, {"formula": "H2", "space_group": "I4/mmm", "share_of_atoms": 0.062, "formation_energy_eV_per_atom": -0.004, "structure_is_from": "the Materials Project"}], "energy_above_that_mixture_meV_per_atom": 4}, "notes_on_the_results": {"notes": ["The CsH in the mixture lies 7 meV per atom below a measured form, which is in space group Fm-3m (COD 9008622).", "The relaxed crystal is itself among the listed phases, one built by analogy with a form of Rb₂SbH.", "No moments survive from a start with parallel spins.", "The band gap is indirect, from the zone-boundary point k = (0, 0, 0.5) to Γ. The least direct gap lies at Γ. Here k is in the reciprocal axes of the conventional cell."], "on_the_method": {"known_error": "On compounds with a large volume per atom in our tests, it missed measured formation enthalpies by 0.06 eV per atom and volumes by 1.7% on average. Its competing phases and elements may have used any of our builds. Put on one zero, their energies agreed within 0.13 meV per atom in nine of ten, but about one magnetic run in fifty ended in another state."}}, "run_times": {"relaxation_and_ground_state": ["The learned potential PET-MAD, first guess at the structure, which DFT may not use (16 atoms): 12 s on 4 vCPUs (AMD EPYC).", "r²SCAN+rVV10 single point, 2 runs (16 atoms, 12 k-points): 8 s and 23 s (spin-polarised) on 4 vCPUs (AMD EPYC).", "r²SCAN+rVV10 relaxation, 2 runs (16 atoms): 7 s (48 k-points, 2 steps) and 13 s (12 k-points, 6 steps) on 16 vCPUs.", "r²SCAN+rVV10 single point with band energies, 2 runs (16 atoms, 12 k-points): 10 s (bands at 36 k-points) and 10 s (bands at 16 k-points) on 16 vCPUs.", "r²SCAN+rVV10 single point with band energies (16 atoms, 12 k-points, bands at 7 k-points): 20 s on 4 vCPUs (Intel Xeon).", "r²SCAN+rVV10+SOC single point with band energies (16 atoms, 12 k-points, bands at 11 k-points): 13 s on 16 vCPUs (AMD EPYC).", "Together these used 18 vCPU-minutes."]}}